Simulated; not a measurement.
{"series": "Exchange of hydroxide, oxide or water for L, with a charge of 0, to give Ge(IV) with 1 × L, at a net charge of 0", "what_changes": "the ligand L", "about": "These values are gathered from the members' own records, and the series may have further members that aren't given here. A pair of members is compared in the methods that have both. The methods disagree on it if two put it in opposite orders, each by more than any stated margin, and it's otherwise too close to tell if one is within that margin. Signs are counted likewise. A percentage is null where the mean size is within the margin. Agreement between methods doesn't show that they're right.", "quantities": [{"quantity": "log₁₀ K of exchange, with 12 outer waters", "methods_and_checks": ["Single points in def2-TZVPD and SMD water, with any CCSD(T) in a local approximation (DLPNO) and near its basis limit, on B3LYP-D4's structures and vibrations of the lowest forms that a learned potential proposed, at 25 °C. Any CCSD(T) has ωB97M-V's outer waters. All methods share their arrangements, which scatter by about 6 kJ/mol a solute, so small differences between members may be chance. We found too few measured constants of this sort to check it. As a rough guide, this is the check of our binding constants. Against 553 binding constants that were measured, or follow from measured constants, ωB97M-V's values with 12 outer waters were 2.5 powers of ten off on average (50% of their mean size), with a mean error of +1.8."], "members": [{"member": "8-hydroxyquinolinate, as C₉H₇NO", "note": "[Ge(OH)₄] + C₉H₇NO ⇌ [Ge(C₉H₆NO)(OH)₃] + H₂O.", "ωB97M-V": 6.3, "PBE0-D3(BJ)": 4.9, "r²SCAN-D4": 6.3, "CCSD(T)": 5.0}, {"member": "L-lactate, as C₃H₆O₃", "note": "[Ge(OH)₄] + C₃H₆O₃ ⇌ [Ge(C₃H₄O₃)(OH)₂(H₂O)] + H₂O.", "ωB97M-V": 5.3, "PBE0-D3(BJ)": 4.9, "r²SCAN-D4": 5.6, "CCSD(T)": 4.2}, {"member": "L-malate, as C₄H₆O₅", "note": "[Ge(OH)₄] + C₄H₆O₅ ⇌ [Ge(C₄H₅O₅)(OH)₃] + H₂O.", "ωB97M-V": 0.3, "PBE0-D3(BJ)": 0.0, "r²SCAN-D4": 0.3}, {"member": "L-tartrate, as C₄H₆O₆", "note": "[Ge(OH)₄] + C₄H₆O₆ ⇌ [Ge(C₄H₄O₆)(OH)₂(H₂O)] + H₂O.", "ωB97M-V": 4.2, "PBE0-D3(BJ)": 3.3, "r²SCAN-D4": 4.0, "CCSD(T)": 3.3}, {"member": "acetate, as C₂H₄O₂", "note": "[Ge(OH)₄] + C₂H₄O₂ ⇌ [Ge(C₂H₃O₂)(OH)₃(H₂O)].", "ωB97M-V": -1.1, "PBE0-D3(BJ)": -2.4, "r²SCAN-D4": -0.6, "CCSD(T)": -2.7}, {"member": "acetohydroxamate, as C₂H₅NO₂", "note": "[Ge(OH)₄] + C₂H₅NO₂ ⇌ [Ge(C₂H₄NO₂)(OH)₃] + H₂O.", "ωB97M-V": 1.5, "PBE0-D3(BJ)": 0.7, "r²SCAN-D4": 1.8, "CCSD(T)": 0.7}, {"member": "catecholate, as C₆H₆O₂", "note": "[Ge(OH)₄] + C₆H₆O₂ ⇌ [Ge(C₆H₄O₂)(OH)₂(H₂O)] + H₂O.", "ωB97M-V": 0.0, "PBE0-D3(BJ)": 0.4, "r²SCAN-D4": 0.7, "CCSD(T)": -0.8}, {"member": "citrate, as C₆H₈O₇", "note": "[Ge(OH)₄] + C₆H₈O₇ ⇌ [Ge(C₆H₆O₇)(OH)₂(H₂O)] + H₂O.", "ωB97M-V": 5.5, "PBE0-D3(BJ)": 4.4, "r²SCAN-D4": 5.4}, {"member": "ethylene glycol, as C₂H₆O₂", "note": "[Ge(OH)₄] + C₂H₆O₂ ⇌ [Ge(C₂H₅O₂)(OH)₃] + H₂O.", "ωB97M-V": -0.3, "PBE0-D3(BJ)": -0.1, "r²SCAN-D4": -0.1, "CCSD(T)": -0.5}, {"member": "fluoride, as HF", "note": "[Ge(OH)₄] + HF ⇌ [GeF(OH)₃(H₂O)].", "ωB97M-V": 3.4, "PBE0-D3(BJ)": 0.4, "r²SCAN-D4": 2.3, "CCSD(T)": 1.1}, {"member": "glycinate, as C₂H₅NO₂", "note": "[Ge(OH)₄] + C₂H₅NO₂ ⇌ [Ge(C₂H₄NO₂)(OH)₃(H₂O)].", "ωB97M-V": 1.1, "PBE0-D3(BJ)": -1.9, "r²SCAN-D4": 0.3, "CCSD(T)": -2.2}, {"member": "glycolate, as C₂H₄O₃", "note": "[Ge(OH)₄] + C₂H₄O₃ ⇌ [Ge(C₂H₂O₃)(OH)₂(H₂O)] + H₂O.", "ωB97M-V": 4.1, "PBE0-D3(BJ)": 3.4, "r²SCAN-D4": 4.1, "CCSD(T)": 3.2}, {"member": "malonate, as C₃H₄O₄", "note": "[Ge(OH)₄] + C₃H₄O₄ ⇌ [Ge(C₃H₃O₄)(OH)₃(H₂O)].", "ωB97M-V": -0.7, "PBE0-D3(BJ)": -2.2, "r²SCAN-D4": -0.5}, {"member": "maltolate, as C₆H₆O₃", "note": "[Ge(OH)₄] + C₆H₆O₃ ⇌ [Ge(C₆H₅O₃)(OH)₃(H₂O)].", "ωB97M-V": 6.2, "PBE0-D3(BJ)": 3.6, "r²SCAN-D4": 7.4, "CCSD(T)": 2.6}, {"member": "oxalate, as C₂H₂O₄", "note": "[Ge(OH)₄] + C₂H₂O₄ ⇌ [Ge(C₂O₄)(OH)₂(H₂O)₂].", "ωB97M-V": 4.6, "PBE0-D3(BJ)": 2.6, "r²SCAN-D4": 4.1, "CCSD(T)": 1.2}, {"member": "peroxide, as H₂O₂", "note": "[Ge(OH)₄] + H₂O₂ ⇌ [Ge(HO₂)(OH)₃(H₂O)].", "ωB97M-V": -1.7, "PBE0-D3(BJ)": -3.4, "r²SCAN-D4": -1.4, "CCSD(T)": -2.8}, {"member": "phenolate, as C₆H₆O", "note": "[Ge(OH)₄] + C₆H₆O ⇌ [Ge(C₆H₅O)(OH)₃(H₂O)].", "ωB97M-V": -2.4, "PBE0-D3(BJ)": -4.9, "r²SCAN-D4": -3.0, "CCSD(T)": -3.9}, {"member": "phosphate, as H₃PO₄", "note": "[Ge(OH)₄] + H₃PO₄ ⇌ [Ge(H₂PO₄)(OH)₃(H₂O)].", "ωB97M-V": 0.2, "PBE0-D3(BJ)": -3.2, "r²SCAN-D4": -2.2, "CCSD(T)": -1.5}, {"member": "picolinate, as C₆H₅NO₂", "note": "[Ge(OH)₄] + C₆H₅NO₂ ⇌ [Ge(C₆H₄NO₂)(OH)₃(H₂O)].", "ωB97M-V": 4.0, "PBE0-D3(BJ)": 1.4, "r²SCAN-D4": 3.6, "CCSD(T)": 1.0}, {"member": "salicylate, as C₇H₆O₃", "note": "[Ge(OH)₄] + C₇H₆O₃ ⇌ [Ge(C₇H₅O₃)(OH)₃(H₂O)].", "ωB97M-V": -1.6, "PBE0-D3(BJ)": -3.7, "r²SCAN-D4": -2.2}, {"member": "silicate, as H₄SiO₄", "note": "[Ge(OH)₄] + H₄SiO₄ ⇌ [Ge(H₃SiO₄)(OH)₃] + H₂O.", "ωB97M-V": 1.6, "PBE0-D3(BJ)": 0.9, "r²SCAN-D4": 0.5, "CCSD(T)": 1.7}], "agreement": {"margin": 0.5, "all methods": {"on_each_member's_sign": {"agree": 13, "disagree": 2, "too_close_to_tell": 6}, "on_each_pair's_order": {"agree": 157, "disagree": 15, "too_close_to_tell": 38}}, "PBE0-D3(BJ) against ωB97M-V": {"on_each_member's_sign": {"agree": 15, "disagree": 1, "too_close_to_tell": 5}, "on_each_pair's_order": {"agree": 167, "disagree": 7, "too_close_to_tell": 36}, "mean_difference": -1.5, "mean_absolute_difference_as_percent_of_the_mean_size": 58.1, "mean_absolute_difference_in_changes_between_members_as_percent_of_their_mean_size": 38.5}, "r²SCAN-D4 against ωB97M-V": {"on_each_member's_sign": {"agree": 14, "disagree": 0, "too_close_to_tell": 7}, "on_each_pair's_order": {"agree": 178, "disagree": 3, "too_close_to_tell": 29}, "mean_difference": -0.195, "mean_absolute_difference_as_percent_of_the_mean_size": 20.5, "mean_absolute_difference_in_changes_between_members_as_percent_of_their_mean_size": 25.2}, "CCSD(T) against ωB97M-V": {"on_each_member's_sign": {"agree": 13, "disagree": 1, "too_close_to_tell": 3}, "on_each_pair's_order": {"agree": 107, "disagree": 8, "too_close_to_tell": 21}, "mean_difference": -1.61, "mean_absolute_difference_as_percent_of_the_mean_size": 57.5, "mean_absolute_difference_in_changes_between_members_as_percent_of_their_mean_size": 39.0}}}, {"quantity": "log₁₀ K of exchange, with no outer waters", "methods_and_checks": ["Single points in def2-TZVPD and SMD water, with any CCSD(T) in a local approximation (DLPNO) and near its basis limit, on B3LYP-D4's structures and vibrations of the lowest forms that a learned potential proposed, at 25 °C. Each species' form was chosen by ωB97M-V, allowing for outer waters, and so needn't be its lowest without them, or in another method. We found too few measured constants of this sort to check it. As a rough guide, this is the check of our binding constants. Against 553 binding constants that were measured, or follow from measured constants, ωB97M-V's values with no outer waters were 9.3 powers of ten off on average (185% of their mean size), with a mean error of +9.3."], "members": [{"member": "8-hydroxyquinolinate, as C₉H₇NO", "note": "[Ge(OH)₄] + C₉H₇NO ⇌ [Ge(C₉H₆NO)(OH)₃] + H₂O.", "ωB97M-V": 1.4, "PBE0-D3(BJ)": 1.3, "r²SCAN-D4": 2.2, "LC-ωPBE-D3(BJ)": 1.7, "CCSD(T)": 0.1}, {"member": "L-lactate, as C₃H₆O₃", "note": "[Ge(OH)₄] + C₃H₆O₃ ⇌ [Ge(C₃H₄O₃)(OH)₂(H₂O)] + H₂O.", "ωB97M-V": -0.4, "PBE0-D3(BJ)": -1.1, "r²SCAN-D4": -0.2, "LC-ωPBE-D3(BJ)": -0.8, "CCSD(T)": -1.6}, {"member": "L-malate, as C₄H₆O₅", "note": "[Ge(OH)₄] + C₄H₆O₅ ⇌ [Ge(C₄H₅O₅)(OH)₃] + H₂O.", "ωB97M-V": -2.7, "PBE0-D3(BJ)": -3.0, "r²SCAN-D4": -2.6, "LC-ωPBE-D3(BJ)": -3.0, "CCSD(T)": -3.5}, {"member": "L-tartrate, as C₄H₆O₆", "note": "[Ge(OH)₄] + C₄H₆O₆ ⇌ [Ge(C₄H₄O₆)(OH)₂(H₂O)] + H₂O.", "ωB97M-V": -0.2, "PBE0-D3(BJ)": -0.7, "r²SCAN-D4": 0.1, "LC-ωPBE-D3(BJ)": -0.3, "CCSD(T)": -1.1}, {"member": "acetate, as C₂H₄O₂", "note": "[Ge(OH)₄] + C₂H₄O₂ ⇌ [Ge(C₂H₃O₂)(OH)₃(H₂O)].", "ωB97M-V": -5.5, "PBE0-D3(BJ)": -5.9, "r²SCAN-D4": -4.6, "LC-ωPBE-D3(BJ)": -6.5, "CCSD(T)": -7.1}, {"member": "acetohydroxamate, as C₂H₅NO₂", "note": "[Ge(OH)₄] + C₂H₅NO₂ ⇌ [Ge(C₂H₄NO₂)(OH)₃] + H₂O.", "ωB97M-V": 2.4, "PBE0-D3(BJ)": 1.9, "r²SCAN-D4": 3.0, "LC-ωPBE-D3(BJ)": 2.0, "CCSD(T)": 1.6}, {"member": "catecholate, as C₆H₆O₂", "note": "[Ge(OH)₄] + C₆H₆O₂ ⇌ [Ge(C₆H₄O₂)(OH)₂(H₂O)] + H₂O.", "ωB97M-V": -1.8, "PBE0-D3(BJ)": -2.4, "r²SCAN-D4": -1.4, "LC-ωPBE-D3(BJ)": -2.3, "CCSD(T)": -2.7}, {"member": "citrate, as C₆H₈O₇", "note": "[Ge(OH)₄] + C₆H₈O₇ ⇌ [Ge(C₆H₆O₇)(OH)₂(H₂O)] + H₂O.", "ωB97M-V": 1.5, "PBE0-D3(BJ)": 0.6, "r²SCAN-D4": 1.5, "LC-ωPBE-D3(BJ)": 1.1}, {"member": "ethylene glycol, as C₂H₆O₂", "note": "[Ge(OH)₄] + C₂H₆O₂ ⇌ [Ge(C₂H₅O₂)(OH)₃] + H₂O.", "ωB97M-V": -1.6, "PBE0-D3(BJ)": -2.3, "r²SCAN-D4": -1.7, "LC-ωPBE-D3(BJ)": -1.9, "CCSD(T)": -1.8}, {"member": "fluoride, as HF", "note": "[Ge(OH)₄] + HF ⇌ [GeF(OH)₃(H₂O)].", "ωB97M-V": 2.9, "PBE0-D3(BJ)": 1.9, "r²SCAN-D4": 3.7, "LC-ωPBE-D3(BJ)": 2.0, "CCSD(T)": 0.6}, {"member": "glycinate, as C₂H₅NO₂", "note": "[Ge(OH)₄] + C₂H₅NO₂ ⇌ [Ge(C₂H₄NO₂)(OH)₃(H₂O)].", "ωB97M-V": -2.1, "PBE0-D3(BJ)": -3.3, "r²SCAN-D4": -2.1, "LC-ωPBE-D3(BJ)": -3.3, "CCSD(T)": -5.3}, {"member": "glycolate, as C₂H₄O₃", "note": "[Ge(OH)₄] + C₂H₄O₃ ⇌ [Ge(C₂H₂O₃)(OH)₂(H₂O)] + H₂O.", "ωB97M-V": -0.7, "PBE0-D3(BJ)": -1.3, "r²SCAN-D4": -0.5, "LC-ωPBE-D3(BJ)": -1.1, "CCSD(T)": -1.7}, {"member": "malonate, as C₃H₄O₄", "note": "[Ge(OH)₄] + C₃H₄O₄ ⇌ [Ge(C₃H₃O₄)(OH)₃] + H₂O.", "ωB97M-V": -2.3, "PBE0-D3(BJ)": -2.6, "r²SCAN-D4": -2.5, "LC-ωPBE-D3(BJ)": -2.5, "CCSD(T)": -2.6}, {"member": "maltolate, as C₆H₆O₃", "note": "[Ge(OH)₄] + C₆H₆O₃ ⇌ [Ge(C₆H₅O₃)(OH)₃(H₂O)].", "ωB97M-V": -1.1, "PBE0-D3(BJ)": -2.4, "r²SCAN-D4": 0.2, "LC-ωPBE-D3(BJ)": -2.9, "CCSD(T)": -4.8}, {"member": "oxalate, as C₂H₂O₄", "note": "[Ge(OH)₄] + C₂H₂O₄ ⇌ [Ge(C₂O₄)(OH)₂(H₂O)₂].", "ωB97M-V": -2.1, "PBE0-D3(BJ)": -3.5, "r²SCAN-D4": -1.3, "LC-ωPBE-D3(BJ)": -3.4, "CCSD(T)": -5.5}, {"member": "peroxide, as H₂O₂", "note": "[Ge(OH)₄] + H₂O₂ ⇌ [Ge(HO₂)(OH)₃(H₂O)].", "ωB97M-V": -6.1, "PBE0-D3(BJ)": -7.1, "r²SCAN-D4": -5.3, "LC-ωPBE-D3(BJ)": -7.4, "CCSD(T)": -7.2}, {"member": "phenolate, as C₆H₆O", "note": "[Ge(OH)₄] + C₆H₆O ⇌ [Ge(C₆H₅O)(OH)₃(H₂O)].", "ωB97M-V": -6.7, "PBE0-D3(BJ)": -7.6, "r²SCAN-D4": -6.4, "LC-ωPBE-D3(BJ)": -7.7, "CCSD(T)": -8.1}, {"member": "phosphate, as H₃PO₄", "note": "[Ge(OH)₄] + H₃PO₄ ⇌ [Ge(H₂PO₄)(OH)₃(H₂O)].", "ωB97M-V": -1.5, "PBE0-D3(BJ)": -1.9, "r²SCAN-D4": -1.1, "LC-ωPBE-D3(BJ)": -2.0, "CCSD(T)": -3.2}, {"member": "picolinate, as C₆H₅NO₂", "note": "[Ge(OH)₄] + C₆H₅NO₂ ⇌ [Ge(C₆H₄NO₂)(OH)₃(H₂O)].", "ωB97M-V": -1.3, "PBE0-D3(BJ)": -2.7, "r²SCAN-D4": -1.1, "LC-ωPBE-D3(BJ)": -2.7, "CCSD(T)": -4.2}, {"member": "salicylate, as C₇H₆O₃", "note": "[Ge(OH)₄] + C₇H₆O₃ ⇌ [Ge(C₇H₅O₃)(OH)₃(H₂O)].", "ωB97M-V": -5.3, "PBE0-D3(BJ)": -5.8, "r²SCAN-D4": -4.6, "LC-ωPBE-D3(BJ)": -6.2}, {"member": "silicate, as H₄SiO₄", "note": "[Ge(OH)₄] + H₄SiO₄ ⇌ [Ge(H₃SiO₄)(OH)₃] + H₂O.", "ωB97M-V": -0.6, "PBE0-D3(BJ)": -0.7, "r²SCAN-D4": -0.8, "LC-ωPBE-D3(BJ)": -0.3, "CCSD(T)": -0.6}], "agreement": {"margin": 0.5, "all methods": {"on_each_member's_sign": {"agree": 15, "disagree": 0, "too_close_to_tell": 6}, "on_each_pair's_order": {"agree": 156, "disagree": 18, "too_close_to_tell": 36}}, "PBE0-D3(BJ) against ωB97M-V": {"on_each_member's_sign": {"agree": 19, "disagree": 0, "too_close_to_tell": 2}, "on_each_pair's_order": {"agree": 173, "disagree": 0, "too_close_to_tell": 37}, "mean_difference": -0.705, "mean_absolute_difference_as_percent_of_the_mean_size": 29.5, "mean_absolute_difference_in_changes_between_members_as_percent_of_their_mean_size": 15.7}, "r²SCAN-D4 against ωB97M-V": {"on_each_member's_sign": {"agree": 17, "disagree": 0, "too_close_to_tell": 4}, "on_each_pair's_order": {"agree": 173, "disagree": 0, "too_close_to_tell": 37}, "mean_difference": 0.395, "mean_absolute_difference_as_percent_of_the_mean_size": 18.5, "mean_absolute_difference_in_changes_between_members_as_percent_of_their_mean_size": 15.9}, "LC-ωPBE-D3(BJ) against ωB97M-V": {"on_each_member's_sign": {"agree": 18, "disagree": 0, "too_close_to_tell": 3}, "on_each_pair's_order": {"agree": 168, "disagree": 1, "too_close_to_tell": 41}, "mean_difference": -0.652, "mean_absolute_difference_as_percent_of_the_mean_size": 29.7, "mean_absolute_difference_in_changes_between_members_as_percent_of_their_mean_size": 21.6}, "CCSD(T) against ωB97M-V": {"on_each_member's_sign": {"agree": 16, "disagree": 0, "too_close_to_tell": 3}, "on_each_pair's_order": {"agree": 130, "disagree": 8, "too_close_to_tell": 33}, "mean_difference": -1.51, "mean_absolute_difference_as_percent_of_the_mean_size": 66.1, "mean_absolute_difference_in_changes_between_members_as_percent_of_their_mean_size": 44.2}}}, {"quantity": "the product's shortest bond from the centre to that ligand, in Å", "methods_and_checks": ["B3LYP-D4 in C-PCM water, with no outer waters. Each species' form was chosen by ωB97M-V, allowing for outer waters, and so needn't be its lowest without them, or in another method."], "members": [{"member": "8-hydroxyquinolinate, as C₉H₇NO", "note": "In [Ge(C₉H₆NO)(OH)₃].", "B3LYP-D4": 1.864}, {"member": "L-lactate, as C₃H₆O₃", "note": "In [Ge(C₃H₄O₃)(OH)₂(H₂O)].", "B3LYP-D4": 1.797}, {"member": "L-malate, as C₄H₆O₅", "note": "In [Ge(C₄H₅O₅)(OH)₃].", "B3LYP-D4": 1.792}, {"member": "L-tartrate, as C₄H₆O₆", "note": "In [Ge(C₄H₄O₆)(OH)₂(H₂O)].", "B3LYP-D4": 1.805}, {"member": "acetate, as C₂H₄O₂", "note": "In [Ge(C₂H₃O₂)(OH)₃(H₂O)].", "B3LYP-D4": 1.924}, {"member": "acetohydroxamate, as C₂H₅NO₂", "note": "In [Ge(C₂H₄NO₂)(OH)₃].", "B3LYP-D4": 1.881}, {"member": "catecholate, as C₆H₆O₂", "note": "In [Ge(C₆H₄O₂)(OH)₂(H₂O)].", "B3LYP-D4": 1.832}, {"member": "citrate, as C₆H₈O₇", "note": "In [Ge(C₆H₆O₇)(OH)₂(H₂O)].", "B3LYP-D4": 1.802}, {"member": "ethylene glycol, as C₂H₆O₂", "note": "In [Ge(C₂H₅O₂)(OH)₃].", "B3LYP-D4": 1.785}, {"member": "fluoride, as HF", "note": "In [GeF(OH)₃(H₂O)].", "B3LYP-D4": 1.814}, {"member": "glycinate, as C₂H₅NO₂", "note": "In [Ge(C₂H₄NO₂)(OH)₃(H₂O)].", "B3LYP-D4": 1.954}, {"member": "glycolate, as C₂H₄O₃", "note": "In [Ge(C₂H₂O₃)(OH)₂(H₂O)].", "B3LYP-D4": 1.801}, {"member": "malonate, as C₃H₄O₄", "note": "In [Ge(C₃H₃O₄)(OH)₃].", "B3LYP-D4": 1.833}, {"member": "maltolate, as C₆H₆O₃", "note": "In [Ge(C₆H₅O₃)(OH)₃(H₂O)].", "B3LYP-D4": 1.906}, {"member": "oxalate, as C₂H₂O₄", "note": "In [Ge(C₂O₄)(OH)₂(H₂O)₂].", "B3LYP-D4": 1.911}, {"member": "peroxide, as H₂O₂", "note": "In [Ge(HO₂)(OH)₃(H₂O)].", "B3LYP-D4": 1.856}, {"member": "phenolate, as C₆H₆O", "note": "In [Ge(C₆H₅O)(OH)₃(H₂O)].", "B3LYP-D4": 1.835}, {"member": "phosphate, as H₃PO₄", "note": "In [Ge(H₂PO₄)(OH)₃(H₂O)].", "B3LYP-D4": 1.886}, {"member": "picolinate, as C₆H₅NO₂", "note": "In [Ge(C₆H₄NO₂)(OH)₃(H₂O)].", "B3LYP-D4": 1.953}, {"member": "salicylate, as C₇H₆O₃", "note": "In [Ge(C₇H₅O₃)(OH)₃(H₂O)].", "B3LYP-D4": 1.898}, {"member": "silicate, as H₄SiO₄", "note": "In [Ge(H₃SiO₄)(OH)₃].", "B3LYP-D4": 1.76}]}]}